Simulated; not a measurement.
{"material": "Imm2 Cu₂GeTe₃(101) on P-3m1 PtSe₂(0001)", "family": "joints between two conductors", "design": {"substrate": "PtSe2", "film": "Cu2GeTe3", "fit": 1}, "method": "One abrupt interface between two stoichiometric slabs in vacuum, at 0 K, with the film strained to the substrate. Indices are on the axes of each space group's standard setting. Each crystal was relaxed beforehand in r²SCAN+rVV10 in VASP. The learned potential PET-MAD ranked its faces and endings, and with D3 chose the arrangement, and but for magnetic metals and some other magnets set the film's thinning and inner displacements and each slab's far face, which DFT holds as they are. r²SCAN+rVV10 in our DFT code (PAW, 480 eV, dipole correction) relaxed up to 6 Å on each side of the interface, and the same atoms of each slab alone, for up to three pairs of endings. The values are those of the pair with the highest work of separation less the cost of its two cuts, which is the potential's less what the bare slabs gain in DFT.", "check_against_measurements": {"summary": "The works were compared with published values for 30 pairs. The 6 pairs of solid elements, whose values rest on estimated surface energies, were 0.27 J/m² off (root mean square), but the 24 of a metal on a carbide, nitride or boride, mostly measured as liquid drops and then raised by 28% (the median by which the solid metals' calculated surface energies exceed their liquids' measured surface tensions), were 1.3 J/m² too high on average, and their differences hardly beat predicting none (1.15 against 1.26 J/m²). The work functions of 41 faces, nearly all of elements, were 0.31 eV off, and 0.11 eV too low on average. Works between other compounds, and the distance, are unchecked. About a fifth of the library was added after this comparison: most of its magnets, ordered alloys and semimetals, every crystal of over 24 atoms, and those with Pr, Nd or a noble gas.", "properties": {"work of separation": {"bar": "missed, with an error in a change of 1.18 J/m², against a bar of 0.45 and 1.44 for predicting no change", "least_change_taken_as_resolved": "1.45 J/m²"}, "contact potential": {"bar": "missed, with an error in a change of 0.41 eV, against a bar of 0.30 and 0.82 for predicting no change", "least_change_taken_as_resolved": "0.45 eV"}}}, "warnings": ["Nothing tests how far the two crystals would react in time, or whether this interface could be grown. Other faces, endings or oxygen contents can give very different values."], "caution": "Some of these results are doubtful; see the notes after them.", "substrate": {"formula": "PtSe2", "space_group": "P-3m1", "lattice_lengths_A": [3.73, 3.73, 5.346], "face": "(0001)", "cells_in_the_ending": 1, "outer_planes_before_relaxing": "Se, Pt at 1.3 Å, Se at 2.6 Å", "on_the_relaxed_bare_face": "each element's outermost atom lies at a depth of 0.0 Å for Se and 1.3 Å for Pt", "bare_work_function_eV": 4.95}, "film": {"formula": "Cu2GeTe3", "space_group": "Imm2", "lattice_lengths_A": [4.28, 12.592, 5.886], "face": "(101)", "cells_in_the_ending": 1, "outer_planes_before_relaxing": "Cu₂Ge, Te₃ at 0.9 Å", "on_the_relaxed_bare_face": "each element's outermost atom lies at a depth of 0.0 Å for Ge, 1.1 Å for Cu and 1.2 Å for Te", "note": "The lattice lengths are the unstrained crystal's, and the bare levels the strained film's.", "bare_work_function_eV": 4.7}, "fit": "1 cell of Cu₂GeTe₃(101) on 4 of PtSe₂(0001), with [1-1-1] along [11-20], in 48.2 Å² and 60 atoms; the film is strained by +2.6% and +2.5% in the plane and −1.7% along its normal", "values": {"work_of_separation_J_per_m2": 0.52, "shortest_distance_across_A": 2.42, "contact_potential_eV": -0.25}, "standard_errors": {"contact_potential_eV": 0.17}, "definitions": {"work_of_separation_J_per_m2": "The energy to part the interface into two relaxed slabs, with the film still strained.", "shortest_distance_across_A": "The shortest distance between an atom of the substrate and one of the film.", "contact_potential_eV": "The film's work function less the substrate's, on the bare faces that join.", "standard_errors": "Rough allowances for tied endings, a field in a slab, charge in r²SCAN's bands or a semimetal's gap on the k-mesh. They aren't statistical, and leave out the method's own error."}, "search": ["the learned potential PET-MAD, with D3's dispersion, relaxed 32 placings, and has a work of separation of 0.55 J/m² for this one", "PtSe₂ ends, before relaxing and in one cell of its face, in Se, Pt at 1.3 Å, Se at 2.6 Å", "Cu₂GeTe₃ ends, before relaxing and in one cell of its face, in Cu₂Ge, Te₃ at 0.9 Å"], "other_endings": [], "bonding": "shortest distance across 2.42 Å (Cu–Se, the film's atom first); contacts within 1.17 times their covalent radii and 0.7 Å of both atoms' shortest: Cu–Se 2.1 per nm² at 2.42 Å", "structure": {"cell_A": [[7.461, 0.0, 0.0], [-3.73, 6.461, 0.0], [0.0, 0.0, 40.32]], "symbols": "Se Pt Se Se Pt Se Se Pt Se Se Pt Se Se Pt Se Se Pt Se Se Pt Se Se Pt Se Se Pt Se Se Pt Se Se Pt Se Se Pt Se Te Te Te Ge Cu Cu Te Te Te Ge Cu Cu Te Te Te Ge Cu Cu Te Te Te Ge Cu Cu", "substrate_atoms": 36, "positions_from_the_learned_potential_A": [[1.87, 1.08, 6.8], [-3.72, 6.46, 8.1], [0.0, 2.15, 9.39], [1.87, 1.08, 12.09], [0.0, 0.0, 13.39], [0.0, 2.15, 14.7], [1.88, 1.08, 17.38], [3.73, 6.45, 18.65], [-0.02, 2.15, 19.96], [0.01, 4.31, 6.8], [-1.86, 3.23, 8.1], [-1.86, 5.38, 9.39], [0.0, 4.31, 12.09], [-1.87, 3.23, 13.39], [-1.87, 5.38, 14.7], [0.0, 4.3, 17.39], [-1.87, 3.23, 18.68], [-1.87, 5.4, 19.96], [5.6, 1.08, 6.8], [0.01, 6.46, 8.1], [3.73, 2.15, 9.39], [5.6, 1.08, 12.09], [3.73, 0.0, 13.39], [3.73, 2.15, 14.7], [5.59, 1.08, 17.37], [0.0, 6.45, 18.67], [3.74, 2.14, 20.01], [3.74, 4.31, 6.8], [1.87, 3.23, 8.1], [1.87, 5.38, 9.39], [3.73, 4.31, 12.09], [1.87, 3.23, 13.39], [1.87, 5.38, 14.7], [3.72, 4.28, 17.38], [1.86, 3.22, 18.69], [1.88, 5.37, 19.97], [4.98, 4.2, 33.51], [1.32, 2.01, 33.52], [1.3, 6.36, 33.49], [0.04, 4.17, 32.75], [3.78, 6.35, 32.7], [3.78, 2.04, 32.7], [3.72, 2.07, 30.13], [-3.6, 6.31, 30.14], [0.1, 4.27, 30.03], [6.25, 1.99, 29.34], [2.6, 4.25, 29.29], [-1.17, 6.41, 29.27], [-1.23, 6.41, 26.72], [2.61, 4.21, 26.73], [-1.12, 2.17, 26.66], [1.28, 6.36, 25.92], [1.36, 2.11, 25.9], [-2.42, 4.28, 25.89], [5.06, 4.11, 23.34], [1.42, 2.03, 23.35], [1.37, 6.42, 23.26], [0.09, 4.12, 22.27], [-3.55, 6.33, 22.97], [3.82, 2.06, 22.44]], "relaxed_positions_A": [[1.87, 1.08, 6.8], [-3.72, 6.46, 8.1], [0.0, 2.15, 9.39], [1.87, 1.08, 12.09], [0.0, 0.0, 13.39], [0.0, 2.15, 14.7], [1.88, 1.09, 17.38], [3.73, 6.46, 18.64], [-0.03, 2.16, 19.99], [0.01, 4.31, 6.8], [-1.86, 3.23, 8.1], [-1.86, 5.38, 9.39], [0.0, 4.31, 12.09], [-1.87, 3.23, 13.39], [-1.87, 5.38, 14.7], [0.0, 4.3, 17.39], [-1.87, 3.24, 18.68], [-1.87, 5.4, 19.98], [5.6, 1.08, 6.8], [0.01, 6.46, 8.1], [3.73, 2.15, 9.39], [5.6, 1.08, 12.09], [3.73, 0.0, 13.39], [3.73, 2.15, 14.7], [5.59, 1.09, 17.37], [0.0, 6.46, 18.67], [3.74, 2.14, 20.01], [3.74, 4.31, 6.8], [1.87, 3.23, 8.1], [1.87, 5.38, 9.39], [3.73, 4.31, 12.09], [1.87, 3.23, 13.39], [1.87, 5.38, 14.7], [3.72, 4.28, 17.38], [1.86, 3.23, 18.7], [1.88, 5.39, 19.98], [4.99, 4.18, 33.49], [1.32, 1.99, 33.5], [1.3, 6.34, 33.46], [0.04, 4.16, 32.73], [3.79, 6.34, 32.68], [3.79, 2.03, 32.68], [3.72, 2.06, 30.11], [-3.6, 6.3, 30.11], [0.1, 4.26, 30.01], [6.25, 1.98, 29.32], [2.6, 4.23, 29.27], [-1.16, 6.4, 29.25], [-1.26, 6.41, 26.72], [2.62, 4.19, 26.72], [-1.12, 2.15, 26.64], [1.27, 6.34, 25.91], [1.36, 2.12, 25.87], [-2.41, 4.26, 25.87], [5.07, 4.11, 23.33], [1.41, 2.04, 23.33], [1.36, 6.4, 23.27], [0.08, 4.1, 22.19], [-3.56, 6.32, 23.02], [3.82, 2.06, 22.43]], "largest_force_eV_per_A": 0.031}, "notes_on_the_results": {"warnings": ["PtSe₂ has few states at its Fermi level, which its faces, strain or doping can therefore move, and it's calculated without spin–orbit coupling. On this k-mesh its slab shows a gap of 0.34 eV, within which that level is unsure, and the standard errors allow half of it.", "The calculated cell of PtSe₂ differs in shape from its measured one by over 5%, so the fit and the strains may not be the real crystal's."]}, "run_times": ["structure search with the learned potential PET-MAD and D3 (60 atoms): 110 s on 16 vCPUs (Intel Xeon).", "r²SCAN+rVV10 relaxation of a slab in our DFT code, 3 runs (24 to 60 atoms): 34 to 182 s each on 16 vCPUs (AMD EPYC).", "r²SCAN+rVV10 single point of a slab in our DFT code (60 atoms): 171 s on 60 vCPUs (AMD EPYC).", "r²SCAN+rVV10 single point of a slab in our DFT code, 2 runs (24 to 36 atoms): 104 to 112 s each on 16 vCPUs (AMD EPYC)."]}